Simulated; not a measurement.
{"formula": "EuMo6S8", "space_group": "R-3", "property": "magnetic moments under pressure", "method": {"name": "r²SCAN, from cells of slightly less and more volume with the shape and atoms relaxed, at 0 K", "program": "dft", "known_error": "In our tests of r²SCAN on three strongly magnetic metals, the net moment's fall with pressure was within 12% of the measured one in two of them, but three times too small in YFe₂, and in 29 crystals whose d ln m/d ln V was 1 or more, another meta-GGA found no magnetic order in half, and typically differed by a factor of two in the rest."}, "notes": ["The remaining notes are on the crystal's structure and ground state.", "r²SCAN puts Eu's filled 4f levels too high, which narrows the gap of a compound of divalent Eu or closes it, and its volume can be 5% too small.", "r²SCAN can choose the wrong magnetic order in a metal."], "caution": "Some of these results are doubtful; see the notes after them.", "structure": {"cell": {"a": 9.221, "c": 11.525}, "sites": [["Eu", "3a", 0, 0, 0], ["Mo", "18f", 0.0152, 0.1729, 0.404], ["S", "6c", 0, 0, 0.2439], ["S", "18f", 0.0057, 0.3764, 0.2507]], "relaxed_in": "r²SCAN", "starting_structure": "a calculated one from the Materials Project"}, "values": {"log_moment_slope_with_log_volume": null, "hydrostatic_bulk_modulus_GPa": null}, "ground_state": {"method": "r²SCAN", "program": "dft", "energy_above_hull_meV_per_atom": 0, "magnetic_order": "ferromagnetic", "kind_of_order_is_decided_in_this_method": false}, "notes_on_the_results": {"notes": ["Under pressure the cell's shape doesn't follow smoothly, so the numbers that follow may be far off, and don't count as results. With 2% less and more volume (steps of 0.02 in ln V), and the shape and atoms relaxed, in the same magnetic order, the pressure changes by +1.31 and −1.38 GPa, which is a bulk modulus of 67.1 GPa. Each 1% of volume changes a by 0.42% and c by 0.16%. The integral of the spin density's size, which is 0.51 μB per atom, changes by −4.71% when squeezed and by −3.67% when stretched. Those make no single slope, as where the spin state changes. The squeezed side alone gives a d ln m/d ln V of 2.35 and the stretched side −1.84, and neither counts as a result.", "The remaining notes are on the crystal's structure and ground state.", "The magnetic order is undecided, since the lowest states are too close to rank with confidence.", "A distortion to a lower symmetry strains the crystal by up to 0.7% and shifts atoms by up to 0.02 Å, which is averaged out in the structure that is given.", "The ground state's Fermi level lies about 0.5 eV below a gap of about 1.1 eV, with 2 holes between them for every 15 atoms."]}, "run_times": {"this_property": ["r²SCAN relaxation in a fixed cell, 11 runs (15 atoms, 320 k-points, spin-polarised): from 1.9 min (4 steps) to 5.5 min (7 steps) on 16 vCPUs, summing to 35 min."]}}